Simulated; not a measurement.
{"formula": "Ba3Bi4", "space_group": "Fdd2", "property": "band gap under pressure", "method": {"name": "r²SCAN+rVV10, from cells of slightly less and more volume with the shape and atoms relaxed, at 0 K", "program": "dft", "known_error": "In our tests of r²SCAN on nine mostly stiff crystals without moments, the gap's dE/d ln V was on average 1.0 eV from the measured one and its dE/dP 7 meV per GPa, though a soft crystal's error per GPa can be many times that."}, "notes": ["The remaining notes are on the crystal's structure and ground state.", "Without spin–orbit coupling, the gap in r²SCAN+rVV10 of a compound of Pb, Bi or Po can be far wider than the real one, as it is in PbTe and Bi₂Te₃.", "With spin–orbit coupling a gap in r²SCAN+rVV10 is usually too narrow, so it needn't be nearer the real one than the gap without."], "caution": "Some of these results are doubtful; see the notes after them.", "values": {"gap_slope_with_pressure_meV_per_GPa": -57.8, "gap_slope_with_log_volume_eV": 1.59, "least_direct_gap_slope_with_log_volume_eV": null, "hydrostatic_bulk_modulus_GPa": 27.5}, "structure": {"cell": {"a": 16.845, "b": 20.447, "c": 6.748}, "sites": [["Ba", "8a", 0, 0, 0], ["Ba", "16b", 0.0069, 0.1648, 0.4513], ["Bi", "16b", 0.0788, 0.3314, 0.4552], ["Bi", "16b", 0.0916, 0.4931, 0.0064]], "relaxed_in": "r²SCAN+rVV10", "starting_structure": "a guess, made by putting other elements into another crystal's structure, and relaxing or resizing it with learned potentials"}, "ground_state": {"method": "r²SCAN+rVV10", "program": "dft", "energy_above_hull_meV_per_atom": 21, "band_gap_eV": 0.29, "band_gap_with_spin_orbit_eV": 0.0, "magnetic_order": "none"}, "notes_on_the_results": {"notes": ["With 1% less and more volume (steps of 0.01 in ln V), and the shape and atoms relaxed, the pressure changes by +0.28 and −0.27 GPa, which is a bulk modulus of 27.5 GPa. Each 1% of volume changes a by 0.38%, b by 0.27% and c by 0.35%.", "The r²SCAN+rVV10 gap changes by −16 meV when squeezed and by +16 meV when stretched, so dE/d ln V is 1.59 eV and dE/dP is −57.8 meV per GPa.", "The least direct gap changes by −19 meV when squeezed and by +15 meV when stretched. Those make no single slope. The squeezed side alone gives a dE/d ln V of 1.90 eV and the stretched side 1.48, and neither counts as a result.", "Spin–orbit coupling closes the gap in r²SCAN+rVV10, so these values, which leave it out, may be far off.", "The remaining notes are on the crystal's structure and ground state.", "Another structure of this formula, one from Alexandria in space group Cmcm, lies 7 meV per atom below the crystal."]}, "run_times": {"this_property": ["r²SCAN+rVV10 relaxation in a fixed cell, 6 runs (14 atoms, 81 k-points): from 48 s (1 step) to 2.0 min (3 steps) on 16 vCPUs, summing to 9.1 min.", "r²SCAN+rVV10 single point with band energies, 3 runs (14 atoms, 45 k-points, bands at 46 k-points): 51 to 66 s each on 16 vCPUs, summing to 2.8 min.", "Together these used 3.2 vCPU-hours."]}}